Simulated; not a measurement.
{"formula": "Co2S3", "space_group": "R-3c", "property": "relaxed structure and formation energy", "method": {"name": "r²SCAN", "program": "dft", "known_error": "On compounds other than oxides and halides in our tests, it missed measured formation enthalpies by 0.06 eV per atom and volumes by 1.6% on average. Its competing phases and elements may have used any of our builds. Put on one zero, their energies agreed within 0.13 meV per atom in nine of ten, but about one magnetic run in fifty ended in another state."}, "notes": ["A learned potential took the relaxation's first steps, and DFT finished it. No distortion of lower symmetry was looked for, except any that an order of spins or orbitals brings, so the crystal may be unstable against one.", "The hull is built from a list of measured and predicted phases of these elements, in the same method. Most of those were relaxed by a learned potential and then loosely by DFT, which in a few left the potential's cell as it was.", "In our tests the cohesive energies of 22 transition metals missed by 0.4 eV per atom on average, and a compound carries its elements' errors in proportion.", "The relaxed crystal is itself among the listed phases, one from the Materials Project."], "caution": "Some of these results are doubtful; see the notes after them.", "values": {"formation_energy_eV_per_atom": -0.493, "energy_above_hull_meV_per_atom": 23, "cohesive_energy_eV_per_atom": 4.16, "band_gap_eV": 0.06, "gap_is_direct": false, "least_direct_gap_eV": 0.27, "density_g_per_cm3": 5.1, "volume_Å3_per_atom": 13.95, "magnetic_order": "none", "dimensions_of_bonding": 3, "is_polar": false, "nearest_neighbours_Å": {"Co–S": 2.23}, "neighbours": {"Co": "6 S (3 at 2.23 and 3 at 2.28 Å) [CoS₆ octahedron, angles 82 to 101°]", "S": "4 Co (2 at 2.23 and 2 at 2.28 Å)"}, "shortest_distances_of_other_pairs_Å": {"Co–Co": 2.99}, "lowest_mixture_of_other_formulas": [{"formula": "Co3S4", "space_group": "Fd-3m", "share_of_atoms": 0.7, "formation_energy_eV_per_atom": -0.541, "structure_is_from": "the Materials Project"}, {"formula": "CoS2", "space_group": "Pa-3", "share_of_atoms": 0.3, "formation_energy_eV_per_atom": -0.46, "structure_is_from": "the Materials Project"}], "energy_above_that_mixture_meV_per_atom": 23}, "measured": ["Measured on Co2S3 (phase not stated): density 4.8 g/cm³.", "Measured on Co2S3 (phase not stated): density 4.8 g/cm³ (cubic crystals).", "Measured on Co2S3 (cubic): density 4.8 g/cm³ (298 K).", "Measured on Co2S3 (phase not stated): formation enthalpy -0.442 eV/atom (298 K).", "Measured on Co2S3 (phase not stated): formation enthalpy -51 kcal/mol (298 K)."], "structure": {"cell": {"a": 5.664, "c": 15.065}, "sites": [["Co", "12c", 0, 0, 0.1509], ["S", "18e", 0.303, 0, 0.25]], "relaxed_in": "r²SCAN", "before_relaxation": {"source": "a calculated one from the Materials Project", "space_group": "R-3c", "cell": {"a": 5.667, "c": 15.029}, "sites": [["Co", "12c", 0, 0, 0.1506], ["S", "18e", 0.3029, 0, 0.25]]}}, "notes_on_the_results": {"notes": ["With a gap as narrow as this crystal's, r²SCAN can put the wrong valley lowest, as it does in Ge.", "Through its 6 S, Co shares a face with 1 Co, edges with 3 Co, and corners with 9 Co (Co–S–Co 120 to 133°).", "The formation energy is relative to ferromagnetic fcc Co (lower in r²SCAN than its usual form) and orthorhombic S₈.", "Learned potentials relaxed some other structures of this formula and put them higher, and DFT didn't calculate them, so one may still be lower. The nearest is in space group Pbcn, and is estimated to lie about 25 meV per atom higher.", "No lower state came from starting with parallel or opposed spins.", "The band gap is indirect, from Γ to the zone-boundary point k = (0, 0.5, 1). The least direct gap lies at Γ. Here k is in the reciprocal axes of the conventional cell.", "In r²SCAN, a gap as narrow as this crystal's is often half the real one, or less."]}, "run_times": {"relaxation_and_ground_state": ["r²SCAN single point, 12 runs (10 atoms): from 12 s (4×4×4 k-mesh, spin-polarised) to 28 s (320 k-points, spin-polarised, light settings) on 4 vCPUs (AMD EPYC), summing to 3.8 min.", "r²SCAN single point, 4 runs (spin-polarised, light settings): from 8 s (10 atoms, 320 k-points) to 18 s (20 atoms, 160 k-points) on 16 vCPUs (AMD EPYC), summing to 55 s.", "r²SCAN relaxation (10 atoms, 7×7×7 k-mesh, 6 steps): 8 s on 16 vCPUs (AMD EPYC).", "r²SCAN single point with band energies (10 atoms, 7×7×7 k-mesh, bands at 190 k-points): 8 s on 16 vCPUs (AMD EPYC).", "r²SCAN single point with band energies (10 atoms, 7×7×7 k-mesh, bands at 8 k-points): 10 s on 4 vCPUs (AMD EPYC).", "Together these used 35 vCPU-minutes."]}}